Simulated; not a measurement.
{"formula": "SrCaAl", "space_group": "C2/m", "property": "plasma frequency and Fermi velocity", "method": {"name": "r²SCAN", "program": "The DFT code and BoltzTraP2 26.3.1", "known_error": "In our tests on 28 metals, its plasma frequencies missed the measured ones by 13% in the median and were mostly too high, most of all in the magnets Fe and FeSn, at 1.7 and 2.6 times the measured."}, "notes": ["BoltzTraP2 interpolated the bands from 925 irreducible k-points. The sums over the Fermi surface are at 300 K, without spin–orbit coupling. The plasma frequency is Drude's, unscreened. All electrons are taken to have one mean free path λ, which isn't calculated. Correlations that make electrons heavier are left out.", "These are the figures of the magnetic order that is given, and can change much with that order."], "values": {"plasma_frequency_eV": 1.68, "rms_fermi_velocity_1e5_m_per_s": 2.76, "resistivity_times_mean_free_path_1e-16_ohm_m2": 52.8, "lowest_plasma_frequency_eV": 1.34, "highest_plasma_frequency_eV": 1.98, "resistivity_times_mean_free_path_along_best_axis_1e-16_ohm_m2": 38.9, "resistivity_times_mean_free_path_along_worst_axis_1e-16_ohm_m2": 72.3}, "structure": {"cell": {"a": 16.012, "b": 4.468, "c": 6.549, "beta": 102.18}, "sites": [["Sr", "4i", 0.1478, 0, 0.3253], ["Ca", "4i", 0.4139, 0, 0.2045], ["Al", "4i", 0.2327, 0, 0.8817]], "relaxed_in": "r²SCAN", "starting_structure": "a calculated one from the Alexandria database"}, "ground_state": {"method": "r²SCAN", "program": "dft", "energy_above_hull_meV_per_atom": null, "magnetic_order": "antiferromagnetic"}, "notes_on_the_results": {"notes": ["The plasma frequency is 1.98 eV at 20° from a, 1.66 along b and 1.34 at 20° from the normal to the ab plane, with a root mean square of 1.68. On their own k-mesh, these sums have 0.54 states per eV and atom at the Fermi level.", "The resistivity times λ is 38.9 × 10⁻¹⁶ Ω m² at 20° from a, 57.7 along b and 72.3 at 20° from the normal to the ab plane, with a harmonic mean of 52.8.", "The remaining notes are on the crystal's structure and ground state.", "The spin density's absolute value adds up to 0.72 μB per formula unit, and the moments within atomic spheres, without their signs, to 0.07. Before it's relaxed, this state lies 6.5 meV per atom below the one without spin. Another pattern of the spins is too close in energy to rank, so the pattern is in doubt, and with it the bands near the Fermi level. DFT often gives a metal weak moments that the real one lacks, so this one's may not be real.", "The energy above the hull has no value, since the competing phases weren't searched for spins that no one atom holds, which could lower them too."]}, "run_times": {"this_property": ["r²SCAN single point with band energies (12 atoms, 256 k-points, bands at 56 k-points, spin-polarised): 3.5 min on 4 vCPUs (Intel Xeon).", "r²SCAN single point with band energies, 6 runs (12 atoms, 256 k-points, spin-polarised): from 60 s (bands at 320 k-points) to 4.2 min (bands at 925 k-points) on 16 vCPUs (Intel Xeon), summing to 13 min.", "BoltzTraP2, band interpolation and Boltzmann transport, 4 runs (12 atoms): from 3 s (16 bands, 56 irreducible k-points) to 9 s (18 bands, 925 irreducible k-points) on 4 vCPUs, summing to 21 s.", "Together these used 3.7 vCPU-hours."]}}